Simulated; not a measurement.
{"formula": "RbNaThBr6", "space_group": "P-31c", "property": "lattice thermal conductivity", "of": {"temperature_K": 300}, "method": {"name": "harmonic phonons by finite displacements in r²SCAN+rVV10", "program": "Our DFT code for the forces and phonopy 4.13 for the interpolation, with our own scripts for the force constants and sums", "known_error": "In our tests of r²SCAN, 11 of 136 crystals with a measured structure had an imaginary mode, and in 7 crystals whose lowest mode was at 20i to 73i cm⁻¹, VASP's lay within 9 cm⁻¹ of it."}, "notes": ["The vibrations are calculated without spin–orbit coupling, which can shift them with such heavy atoms.", "The remaining notes are on the crystal's structure and ground state.", "The gap of a halide in r²SCAN+rVV10 is typically 25 to 35% too narrow, by our tests.", "With spin–orbit coupling a gap in r²SCAN+rVV10 is usually too narrow, so it needn't be nearer the real one than the gap without."], "caution": "Some of these results are doubtful; see the notes after them.", "structure": {"cell": {"a": 7.519, "c": 14.099}, "sites": [["Rb", "2b", 0, 0, 0], ["Na", "2c", "1/3", "2/3", 0.25], ["Th", "2d", "2/3", "1/3", 0.25], ["Br", "12i", 0.0092, 0.3774, 0.6327]], "relaxed_in": "r²SCAN+rVV10", "starting_structure": "a calculated one from the Alexandria database"}, "values": {"conductivity_W_per_m_K": null}, "ground_state": {"method": "r²SCAN+rVV10", "program": "our DFT code", "energy_above_hull_meV_per_atom": 39, "magnetic_order": "none"}, "notes_on_the_results": {"notes": ["No conductivity was calculated, since the Boltzmann equation needs every phonon to be real.", "There are imaginary modes at 1 of the 4 wavevectors that were calculated. The lowest calculated mode is 9i cm⁻¹ at M. It has 57% of its kinetic energy on Br, 21% on Rb and 18% on Th, and moves the atoms mostly perpendicular to c. Rb moves furthest. So the crystal would probably distort at 0 K, unless zero-point motion prevents it. Heat can make such a structure stable, which harmonic phonons can't show."]}, "run_times": {"this_property": ["Our DFT code, r²SCAN+rVV10 single point (18 atoms, 24 k-points): 53 s on 4 vCPUs (Intel Xeon).", "Our DFT code, r²SCAN+rVV10 single point, 47 runs: from 8 s (18 atoms, 24 k-points) to 69 s (36 atoms, 12 k-points) on 16 vCPUs, summing to 24 min.", "Our DFT code, r²SCAN DFPT permittivity and Born charges with their ground state (18 atoms, 18 k-points, further k-points of its own for the field's response): 31 s on 16 vCPUs (Intel Xeon).", "phonopy, phonon spectrum and thermal properties from given force constants (18 atoms): 4 s on 4 vCPUs (AMD EPYC).", "phonopy, phonon density of states from given force constants (18 atoms): 2 s on 4 vCPUs (AMD EPYC).", "Together these used 6.6 vCPU-hours."]}}